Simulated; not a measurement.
{"formula": "NaRuH2Cl8", "space_group": "C2/m", "property": "effective masses", "method": {"name": "r²SCAN+rVV10 without spin–orbit coupling or phonons, as the bare bands' conductivity masses, averaged over each edge's carriers at 300 K", "program": "The DFT code and BoltzTraP2 26.3.1"}, "notes": ["A carrier's mass is the harmonic mean over directions.", "The distance to the next band is the least at one k-point, among the states within 0.1 eV of the edge.", "The moments are held in their order, which a real crystal may have lost at 300 K. Another order, even of nearly the same energy, can halve or double a heavy mass.", "Values are capped at 50 mₑ. A heavier mass is only rough, and the interpolation's noise can make it far too light.", "The remaining notes are on the crystal's structure and ground state.", "Without a U, the gap in r²SCAN+rVV10 of a compound with moments on an open d shell can be several times too narrow.", "r²SCAN+rVV10 can choose the wrong magnetic order, or give one to a crystal that really has none."], "caution": "Some of these results are doubtful; see the notes after them.", "values": {"electron_mass_mₑ": 4.2, "electron_masses_by_direction_mₑ": {"along b": 1.9, "along a": 6.0, "normal to the ab plane": "over 50"}, "electron_density_of_states_mass_mₑ": 4.8, "effective_density_of_conduction_states_at_300_K_per_cm3": 2.6e+20, "distance_to_the_next_conduction_band_of_its_spin_eV": 0.09, "hole_mass_mₑ": 2.1, "hole_masses_by_direction_mₑ": {"along b": 1.2, "along a": 1.9, "along c": 28}, "hole_density_of_states_mass_mₑ": 3.6, "effective_density_of_valence_states_at_300_K_per_cm3": 1.7e+20, "distance_to_the_next_valence_band_of_its_spin_eV": 0.06}, "structure": {"cell": {"a": 9.691, "b": 7.251, "c": 7.642, "beta": 92.69}, "sites": [["Na", "2a", 0, 0, 0], ["Ru", "2c", 0, 0, 0.5], ["H", "4i", 0.2808, 0, 0.8076], ["Cl", "4i", 0.2371, 0, 0.5076], ["Cl", "4i", 0.2905, 0, 0.9783], ["Cl", "8j", 0.0041, 0.2277, 0.7118]], "relaxed_in": "r²SCAN+rVV10", "starting_structure": "a calculated one from the Alexandria database"}, "ground_state": {"method": "r²SCAN+rVV10", "program": "dft", "energy_above_hull_meV_per_atom": 7, "magnetic_order": "antiferromagnetic"}, "notes_on_the_results": {"notes": ["Electrons: 1.85 mₑ along b, 5.99 along a and 180 normal to the ab plane, with a harmonic mean of 4.20. Their density-of-states mass, with all bands and valleys, is 4.80 mₑ. At the edge's own wavevector, the next band of its spin lies 0.20 eV higher. Among the states within 0.1 eV of the edge, that vertical distance falls to about 0.09 eV.", "HSE06 puts a band edge in another valley, so the masses may differ from these.", "The gap of these bands, 0.82 eV, is well under HSE06's, 1.73, so their edges may be other states than the real ones, or have other shapes.", "The magnetic cell is twice as large as the crystal's primitive cell. That folds the bands, so the next band can be the same one, brought from another wavevector.", "The remaining notes are on the crystal's structure and ground state.", "The crystal's relaxation began in space group P-1 with 12 atoms in the primitive cell, and ended within 0.03 Å of the higher symmetry of space group C2/m.", "The ground state leaves out spin–orbit coupling, which is strong on Ru, and can change or remove the moments, and with them the order and any gap."], "on_the_method": {"known_error": "We have no test on magnets or on bands as narrow as its electrons', whose masses depend strongly on the functional, and whose real carriers often hop as small polarons."}}, "run_times": {"this_property": ["r²SCAN+rVV10 single point with band energies, 5 runs (24 atoms, 72 k-points, spin-polarised): from 24 s (bands at 61 k-points) to 1.8 min (bands at 320 k-points) on 16 vCPUs, summing to 5.2 min.", "BoltzTraP2, band interpolation and Boltzmann transport (24 atoms, 18 bands, 590 irreducible k-points): 10 s on 4 vCPUs (AMD EPYC).", "Together these used 84 vCPU-minutes."]}}